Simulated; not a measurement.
{"formula": "VRuRh4", "space_group": "Cmmm", "property": "Mössbauer parameters", "of": {"nucleus": "99Ru"}, "method": {"name": "r²SCAN", "program": "dft", "known_error": "In our tests its isomer shifts missed 11 measured ones by 0.06 mm/s on average, of a range of 1.9."}, "notes": ["The parameters are for atoms at rest. Velocities are for the γ ray of 89.4 keV. The coupling is eQVzz, for the excited level's tabulated quadrupole moment Q of +231 mb (Stone, IAEA, INDC(NDS)-0833, 2021).", "The isomer shift is against Ru metal, from the density at the nucleus by a straight line that is fitted to the measured shifts of 11 sites. Four of those are complex ions, which we calculated in salts of our own choice. We haven't compared this nucleus's calculated couplings with measured ones."], "values": {"sites": {"Ru": {"isomer_shift_mm_per_s": 0.04, "quadrupole_coupling_mm_per_s": -0.23, "Vzz_1e21_V_per_m2": -2.96, "asymmetry": 0.28, "Vzz_axis": "along b"}}}, "structure": {"cell": {"a": 3.776, "b": 11.371, "c": 3.782}, "sites": [["V", "2a", 0, 0, 0], ["Ru", "2c", 0.5, 0, 0.5], ["Rh", "4i", 0, 0.3384, 0], ["Rh", "4j", 0, 0.1625, 0.5]], "relaxed_in": "r²SCAN", "starting_structure": "a calculated one from the Alexandria database"}, "ground_state": {"method": "r²SCAN", "program": "dft", "energy_above_hull_meV_per_atom": 46, "magnetic_order": "none"}, "notes_on_the_results": {"notes": ["By Löwdin's projections, Ru's d orbitals hold 7.23 electrons, and dxy + dx²−y² − (dxz + dyz)/2 − dz² is +0.08, with z along the axis of Vzz. These counts move charge from anions to cations, so they compare only between sites with like neighbours, and to about 0.03 electron. A positive imbalance makes Vzz more positive, but uneven p orbitals, which aren't counted, often outweigh it."]}, "run_times": {"this_property": ["r²SCAN single point with electric field gradients (6 atoms, 4,500 k-points): 18 s on 16 vCPUs (AMD EPYC).", "r²SCAN single point with electric field gradients (6 atoms, 2,304 k-points): 47 s on 4 vCPUs (Intel Xeon).", "r²SCAN single point (6 atoms, 972 k-points): 31 s on 4 vCPUs (Intel Xeon).", "Together these used 10 vCPU-minutes."]}}